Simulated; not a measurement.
{"formula": "YScC", "space_group": "P2_1/m", "property": "relaxed structure and formation energy", "method": {"name": "r²SCAN+rVV10", "program": "dft", "known_error": "On layered crystals in our tests, it missed measured formation enthalpies by 0.08 eV per atom and volumes by 1.9% on average. Its competing phases and elements may have used any of our builds. Put on one zero, their energies agreed within 0.13 meV per atom in nine of ten, but about one magnetic run in fifty ended in another state."}, "notes": ["A learned potential took the relaxation's first steps, and DFT finished it. No distortion of lower symmetry was looked for, except any that an order of spins or orbitals brings, so the crystal may be unstable against one.", "The hull is built from a list of measured and predicted phases of these elements, in the same method. Most of those were relaxed by a learned potential and then loosely by DFT, which in a few left the potential's cell as it was.", "In our tests the cohesive energies of 22 transition metals missed by 0.4 eV per atom on average, and a compound carries its elements' errors in proportion.", "The states at the Fermi level are averaged over about 0.1 eV."], "caution": "Some of these results are doubtful; see the notes after them.", "values": {"formation_energy_eV_per_atom": -0.476, "energy_above_hull_meV_per_atom": 32, "cohesive_energy_eV_per_atom": 5.9, "band_gap_eV": 0.0, "states_at_fermi_level_per_eV_per_atom": 0.43, "unenhanced_sommerfeld_coefficient_mJ_per_K2_per_mol_of_atoms": 1.01, "density_g_per_cm3": 3.95, "volume_Å3_per_atom": 20.42, "magnetic_order": "ferromagnetic", "kind_of_order_is_decided_in_this_method": false, "net_moment_μB_per_formula_unit": 0.29, "dimensions_of_bonding": 2, "is_polar": false, "nearest_neighbours_Å": {"Sc–C": 2.29, "Y–C": 2.46}, "neighbours": {"Y": "3 C (2 at 2.46 and 1 at 2.47 Å), 5 Sc (1 at 3.25, 2 at 3.46 and 2 at 3.48 Å) and 4 Y (2 at 3.37 and 2 at 3.47 Å)", "Sc": "3 C (1 at 2.29 and 2 at 2.30 Å), 4 Sc (2 at 3.13 and 2 at 3.47 Å) and 5 Y (1 at 3.25, 2 at 3.46 and 2 at 3.48 Å)", "C": "3 Sc (1 at 2.29 and 2 at 2.30 Å) and 3 Y (2 at 2.46 and 1 at 2.47 Å) [CSc₃Y₃ octahedron, angles 86 to 98°]"}, "lowest_mixture_of_other_formulas": [{"formula": "Sc2C", "space_group": "R-3m", "share_of_atoms": 0.5, "formation_energy_eV_per_atom": -0.588, "structure_is_by_analogy": true}, {"formula": "Y2C", "space_group": "R-3m", "share_of_atoms": 0.5, "formation_energy_eV_per_atom": -0.428, "structure_is_from": "the Materials Project"}], "energy_above_that_mixture_meV_per_atom": 32}, "structure": {"cell": {"a": 6.011, "b": 3.467, "c": 6.259, "beta": 110.09}, "sites": [["Y", "2e", 0.002, 0.25, 0.2703], ["Sc", "2e", 0.4917, 0.25, 0.7057], ["C", "2e", 0.7358, 0.25, 0.4949]], "relaxed_in": "r²SCAN+rVV10", "before_relaxation": {"source": "a calculated one from the Alexandria database", "space_group": "P2_1/m", "cell": {"a": 6.02, "b": 3.477, "c": 6.296, "beta": 110.05}, "sites": [["Y", "2e", 0.0017, 0.25, 0.2703], ["Sc", "2e", 0.4914, 0.25, 0.7047], ["C", "2e", 0.7359, 0.25, 0.4952]]}}, "notes_on_the_results": {"notes": ["Through its 3 C, Y shares edges with 2 Y and 1 Sc, and corners with 2 Y (Y–C–Y 90°) and 7 Sc. Through its 3 C, Sc shares edges with 1 Y and 2 Sc, and corners with 7 Y and 2 Sc (Sc–C–Sc 98°).", "The strongest bonds, judged by their lengths, form layers, and the shortest contact between those is Y–Y at 3.79 Å.", "The formation energy is relative to hcp Y (ferromagnetic in r²SCAN+rVV10, unlike the real metal; the moments lower that metal by about 40 meV per Y atom), hcp Sc (ferromagnetic in r²SCAN+rVV10, unlike the real metal; the moments lower that metal by about 40 meV per Sc atom) and graphite.", "Another structure of this formula, one from Alexandria in space group C2/m, lies 19 meV per atom below the crystal. That structure has a formation energy of −0.496 eV per atom and 20.3 Å³ per atom, and is listed with 6 atoms in its primitive cell. On its own mesh of k-points, that structure's gap is zero in r²SCAN+rVV10.", "The magnetic order is undecided, since no order with opposed spins was tried. DFT often gives a metal weak moments that the real one lacks, so this one's may not be real."]}, "run_times": {"relaxation_and_ground_state": ["The learned potential PET-MAD, first guess at the structure, which DFT may not use (6 atoms): 10 s on 4 vCPUs (AMD EPYC).", "r²SCAN+rVV10 single point, 2 runs (6 atoms): 10 s (80 k-points, spin-polarised) and 10 s (384 k-points, light settings) on 4 vCPUs (AMD EPYC).", "r²SCAN+rVV10 single point, 4 runs (6 atoms): from 9 s (686 k-points) to 16 s (686 k-points, spin-polarised) on 16 vCPUs (AMD EPYC), summing to 44 s.", "r²SCAN+rVV10 relaxation, 2 runs (6 atoms, 324 k-points): 11 s (5 steps) and 21 s (spin-polarised, 6 steps) on 16 vCPUs (AMD EPYC).", "r²SCAN+rVV10 single point with band energies (6 atoms, 686 k-points, bands at 512 k-points, spin-polarised): 24 s on 16 vCPUs (AMD EPYC).", "Together these used 29 vCPU-minutes."]}}